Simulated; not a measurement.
{"formula": "BaMg2Ti2O7", "space_group": "Imm2", "property": "Seebeck coefficient against doping and temperature", "of": {"carriers": "holes"}, "method": {"name": "Boltzmann equation at a constant relaxation time, on r²SCAN's bands with spin–orbit coupling", "program": "The DFT code and BoltzTraP2 26.3.1", "known_error": "In our only tests with gaps over 1 eV in r²SCAN, on three oxides and TiCoSb, whose gaps reach 2.2 eV, it fell short of all 14 measured coefficients, typically by a third. Our checks add no k-points between the lines that a note describes, so a value can occasionally be off by several times what they show, above all where many bands cross near an edge, as in a supercell."}, "notes": ["Each mass is that of one parabolic band with as many holes and the same conductivity or Seebeck coefficient.", "While one sign of carrier conducts, the coefficient depends on how the relaxation time changes with energy, and not on its length. The second set of values has scattering in proportion to the density of states, which in doped crystals missed measurements by more, nearly always falling short, and sometimes had the wrong sign.", "Doping only moves the Fermi level in the static crystal's bands, which is crude at 10²¹ per cm³. Phonon drag and polarons are left out, and whether the crystal can be so doped or so heated isn't calculated.", "The remaining notes are on the crystal's structure and ground state.", "The gap in r²SCAN is typically 20 to 30% too narrow, by our tests."], "caution": "Some of these results are doubtful; see the notes after them.", "structure": {"cell": {"a": 3.991, "b": 16.661, "c": 4.143}, "sites": [["Ba", "2a", 0, 0, 0], ["Mg", "4d", 0, 0.25, 0.4732], ["Ti", "4d", 0, 0.3839, 0.0185], ["O", "2b", 0, 0.5, 0.9703], ["O", "4d", 0, 0.1206, 0.473], ["O", "4d", 0, 0.2671, 0.9686], ["O", "4d", 0, 0.3793, 0.4537]], "relaxed_in": "r²SCAN", "starting_structure": "a calculated one from the Alexandria database"}, "values": {"net_doping_per_cm3": [1e+18, 1e+19, 1e+20, 1e+21], "seebeck_coefficient_microvolt_per_K": {"300 K": [659, 461, 265, 85], "600 K": [727, 528, 330, 138], "900 K": [764, 565, 367, 171]}, "seebeck_coefficient_with_scattering_by_density_of_states_microvolt_per_K": {"300 K": [632, 434, 242, 80], "600 K": [713, 514, 317, 129], "900 K": [749, 551, 353, 157]}, "seebeck_coefficient_by_axis_microvolt_per_K": {"a": {"300 K": [659, 461, 265, 86], "600 K": [728, 530, 332, 139], "900 K": [766, 567, 369, 174]}, "b": {"300 K": [null, null, null, 178], "600 K": [840, 641, 444, 245], "900 K": [937, 738, 540, 341]}, "c": {"300 K": [658, 460, 264, 84], "600 K": [726, 528, 330, 136], "900 K": [762, 563, 365, 168]}}, "conductivity_over_relaxation_time_1e18_per_ohm_m_s": {"300 K": [0.015, 0.15, 1.5, 14], "600 K": [0.014, 0.14, 1.4, 14], "900 K": [0.014, 0.14, 1.4, 13]}, "conductivity_over_relaxation_time_by_axis_1e18_per_ohm_m_s": {"a": {"300 K": [0.021, 0.21, 2.0, 19], "600 K": [0.02, 0.2, 2.0, 19], "900 K": [0.019, 0.19, 1.9, 18]}, "b": {"300 K": [null, null, null, 0.0095], "600 K": [1.2e-05, 0.00012, 0.0013, 0.018], "900 K": [2.2e-05, 0.00022, 0.0023, 0.03]}, "c": {"300 K": [0.025, 0.25, 2.5, 24], "600 K": [0.024, 0.24, 2.4, 23], "900 K": [0.023, 0.23, 2.3, 22]}}, "fermi_level_below_the_valence_band_top_eV": {"300 K": [-0.14, -0.08, -0.02, 0.09], "600 K": [-0.33, -0.21, -0.08, 0.07], "900 K": [-0.53, -0.35, -0.17, 0.05]}, "conductivity_mass_in_electron_masses": {"300 K": [1.8, 1.8, 1.9, 2.0], "600 K": [1.9, 1.9, 2.0, 2.0], "900 K": [2.0, 2.0, 2.0, 2.1]}, "seebeck_mass_in_electron_masses": {"300 K": [3.6, 3.6, 3.6, 3.0], "600 K": [3.0, 3.0, 3.0, 2.7], "900 K": [2.7, 2.7, 2.7, 2.5]}, "highest_power_factor_over_relaxation_time_1e10_W_per_m_K2_s": {"300 K": 14, "600 K": 27, "900 K": 39}, "doping_at_that_power_factor_per_cm3": {"300 K": 4e+20, "600 K": 7e+20, "900 K": 1e+21}, "seebeck_coefficient_at_that_power_factor_microvolt_per_K": {"300 K": 161, "600 K": 168, "900 K": 171}, "gap_of_these_bands_eV": 2.69}, "ground_state": {"method": "r²SCAN", "program": "dft", "energy_above_hull_meV_per_atom": 28, "magnetic_order": "none"}, "notes_on_the_results": {"notes": ["The bands have a gap of 2.69 eV, against a gap of 2.69 eV without spin–orbit coupling.", "Within 0.3 eV of their top, the valence bands have maxima at the zone-boundary point k = (0.5, 0.5, 0.5) (one valley, in one spin–orbit branch), at the zone-boundary point k = (0.5, 0, 0.5) (one valley, in one spin–orbit branch), at the zone-boundary point k = (0.5, 0.5, 0.5) (one valley, in one spin–orbit branch, 0.02 eV lower) and at the zone-boundary point k = (0.5, 0, 0.5) (one valley, in one spin–orbit branch, 0.02 eV lower). Here k is in the reciprocal axes of the conventional cell. Valleys with a barrier of under 15 meV between them count as one. Where the coupling parts the spins, a valley that is named for a point may lie beside it. Where two bands cross, the interpolation can make the crossing look like a valley.", "The sums count the calculated bands' states within 1.2 eV of the band edges, with BoltzTraP2's limit on the Fermi function's argument (fd._FD_XMAX) set to 60. For the second set, our script finds the mean squared velocity at each energy in bins of 0.005 meV, on up to eight randomly shifted k-meshes.", "BoltzTraP2 interpolated the bands from 468 k-points that symmetry leaves distinct, and misses further points near the edges by about 1 meV. The crystal's lattice planes lie up to 8.3 Å apart, so each k-point near a band edge was put on a line of 16 across the zone, at right angles to those planes. As a check, the sums were repeated with lines of half as many, and with a Fourier series that is smoother from one line to the next, each time with other random shifts. That changes the given tables of Seebeck coefficients and conductivities by 2% or less, with a coefficient's size taken as at least 86 μV/K and at most 500. Any that it changes by over 5%, or doesn't give, is null, as is an axis's coefficient wherever its conductivity is. So is any mass or power factor that rests on one, or itself changes by over 10%, or whose best doping isn't settled.", "The values without an axis are for grains of all orientations side by side. It can conduct under 5% as well along b as it does at best, so the coefficient there is of little use.", "The highest power factor is sought among the dopings of 10¹⁷ to 10²¹ per cm³ that give the coefficient the carriers' own sign, and leave the Fermi level within 0.5 eV of the gap. At 900 K it is still rising at one of those limits."]}, "run_times": {"this_property": ["r²SCAN+SOC single point with band energies, 2 runs (12 atoms, 64 k-points): 17 s (bands at 62 k-points) and 31 s (bands at 167 k-points) on 16 vCPUs (AMD EPYC).", "r²SCAN+SOC single point with band energies, 2 runs (12 atoms, 64 k-points): 2.1 min (bands at 143 k-points) and 3.0 min (bands at 142 k-points) on 4 vCPUs (Intel Xeon).", "BoltzTraP2, band interpolation and Boltzmann transport, 3 runs (12 atoms, 22 bands): from 22 s (244 irreducible k-points) to 31 s (468 irreducible k-points) on 4 vCPUs (AMD EPYC), summing to 77 s.", "BoltzTraP2, band interpolation and search for valleys (12 atoms, 22 bands, 189 irreducible k-points): 4 s on 4 vCPUs (AMD EPYC).", "Together these used 39 vCPU-minutes."]}}